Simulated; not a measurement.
{"formula": "ScPd7Au4", "space_group": "P-1", "property": "Bader charges", "method": {"name": "r²SCAN, with Bader's analysis of the density", "program": "our DFT code", "known_error": "In our tests on over 100 crystals, our DFT code's and VASP's mean charges of an element differed by 0.01 e in the median, and by about 0.3 e at most, in perchlorates, where our DFT code's match a calculation with all the electrons."}, "notes": ["Sites are numbered by element in the order of the structure's list, and are given only where an element's atoms differ by 0.05 e or more.", "A Bader charge is not an oxidation state: in a salt it's usually smaller, and in an alloy it also counts how the atoms share the space.", "Our own script averages the atoms' charges, and gives any maximum of the density on a bond between two like atoms of a non-metal or metalloid to those atoms.", "Electrons between the atoms, as in an electride, count as an atom's unless the density has a maximum there.", "The values leave out spin–orbit coupling."], "values": {"mean_charges_e": {"Sc": 1.69, "Pd": -0.14, "Au": -0.18}, "charges_of_unlike_sites_e": {"Pd1": -0.19, "Pd2": -0.09, "Pd3": -0.08, "Pd4": -0.23, "Au1": -0.23, "Au2": -0.12}, "mean_basin_volumes_Å3": {"Sc": 9.8, "Pd": 16.0, "Au": 17.6}}, "structure": {"cell": {"a": 4.896, "b": 5.664, "c": 7.518, "alpha": 101.7, "beta": 109.12, "gamma": 90.35}, "sites": [["Sc", "1a", 0, 0, 0], ["Pd", "1c", 0, 0.5, 0], ["Pd", "2i", 0.0019, 0.6742, 0.674], ["Pd", "2i", 0.4963, 0.0799, 0.3277], ["Pd", "2i", 0.4986, 0.2487, 0.0003], ["Au", "2i", 0.001, 0.1702, 0.6671], ["Au", "2i", 0.4989, 0.5783, 0.3306]], "relaxed_in": "r²SCAN", "starting_structure": "a calculated one from the Alexandria database"}, "ground_state": {"method": "r²SCAN", "program": "our DFT code", "energy_above_hull_meV_per_atom": 13, "magnetic_order": "none"}, "run_times": {"this_property": ["Our DFT code, r²SCAN single point with Bader charges (12 atoms, 480 k-points): 36 s on 16 vCPUs (AMD EPYC)."]}}